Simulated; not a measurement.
{"material": "amorphous Al₈₅Sc₉Zr₆ oxide", "family": "amorphous high-κ oxides", "design": {"base": "Al", "second": "Sc", "second_percent": 9, "third": "Zr", "third_percent": 6, "fourth": null, "fourth_percent": 0, "nitrogen": 0}, "nominal_atomic_percent": {"Al": 33.6, "O": 60.47, "Sc": 3.56, "Zr": 2.37}, "method": "One cell of this glass, which learned potentials quenched from the melt and DFT then relaxed. One cell's values scatter about the glass's. Springs kept the hot anions from pairing. So fast a quench leaves more disorder than a real glass has, and the composition may really crystallise or unmix. VASP then calculated the cells in r²SCAN+rVV10 at one k-point, without spin. A cell counts as relaxed if no force is over 0.15 eV/Å. A learned potential proposes how the ions follow a strain or a field, and directions in which it slides are pinned. That can leave one cell's modulus a fifth too high. The moduli are Voigt's averages, an upper bound. Neighbours are counted within 1.32 times the cation's usual distance to its three nearest anions, and their means are over the cations. The mean bond length averages each kind of bond's median. The formation energy is from the elements' crystals and molecules, whose runs had their own cutoff and k-meshes, with no correction. The electrons' responses are plain r²SCAN's. The spectrum is of independent electrons on a finer mesh, with the empty bands raised by HSE06's shift. Tauc's line is fitted where α is 30,000 to 200,000 per cm, and no gap is given where it ends well below the cells' lowest transitions. The index is at 633 nm, from ε∞ in a finite field, with that spectrum's dispersion.", "check_against_measurements": {"summary": "Against measurements on dense films and bulk glasses of oxides and oxynitrides, this method's mean error, and its root-mean-square error in a change, were: density 1% low and 5% (45 cases); Young's modulus 18% low and 21% (29 cases); index 1% high and 3% (34 cases); dielectric constant κ 3% low and 37% (76 cases); Tauc gap 13% low and 23% (31 cases, and 1 with no value). Over amorphous materials of all sorts, they were 1% high and 2% for 50 bond lengths, and 1% high and 13% for 53 coordination numbers. No formation energy or thermal conductivity was compared.", "properties": {"density": {"bar": "met", "least_change_taken_as_resolved": "12%"}, "Young's modulus": {"bar": "missed, with an error in a change of 21% (23% among films), against a bar of 11% and 64% for predicting no change", "least_change_taken_as_resolved": "26%"}, "refractive index": {"bar": "missed, with an error in a change of 4.1% among films, against a bar of 3.5% and 19% for predicting no change", "least_change_taken_as_resolved": "7%"}, "dielectric constant κ": {"bar": "missed, with an error in a change of 37% (45% among films), against a bar of 15% and 90% for predicting no change", "least_change_taken_as_resolved": "57%"}, "Tauc gap": {"bar": "missed, with an error in a change of 23%, against a bar of 9% and 39% for predicting no change", "least_change_taken_as_resolved": "26%"}, "mean bond length": {"bar": "missed, with an error in a change of 2.7% among films, against a bar of 2% and 22% for predicting no change", "least_change_taken_as_resolved": "4%"}, "mean coordination number": {"bar": "missed, with an error in a change of 13% (15% among films), against a bar of 10% and 69% for predicting no change", "least_change_taken_as_resolved": "17%"}}}, "atoms_in_the_cell": {"Al": 33, "O": 60, "Sc": 3, "Zr": 3}, "density_g_per_cm3": 3.395, "youngs_modulus_gpa": 158.758, "mean_coordination": 4.692, "mean_bond_length_angstrom": 1.864, "formation_energy_ev_per_atom": -3.303, "static_dielectric_constant": 9.524, "refractive_index": 1.749, "tauc_gap_ev": 5.751, "bulk_modulus_gpa": 118.083, "shear_modulus_gpa": 62.213, "electronic_dielectric_constant": 3.003, "hse06_gap_between_levels_at_gamma_ev": 5.577, "failures": [], "structure_from_the_learned_potential": {"cubic_cell_side_angstrom": 10.339, "positions_angstrom": {"Al": [[4.741, 9.97, 10.304], [8.997, 6.391, 8.443], [6.608, 7.315, 0.18], [9.76, 10.054, 1.562], [1.375, 1.297, 6.559], [5.036, 4.763, 10.012], [3.596, 7.408, 0.998], [6.967, 1.195, 1.163], [5.757, 5.019, 4.543], [2.057, 8.949, 5.135], [0.372, 5.058, 0.636], [2.574, 3.283, 9.997], [7.249, 6.229, 2.596], [1.694, 6.233, 6.525], [7.92, 3.989, 0.501], [7.079, 9.191, 3.048], [3.89, 2.132, 4.933], [1.568, 2.041, 2.526], [10.011, 7.419, 2.935], [9.133, 0.309, 9.384], [4.733, 6.491, 7.055], [9.84, 8.689, 6.998], [6.834, 4.409, 7.589], [1.728, 0.878, 9.603], [5.18, 9.483, 5.986], [4.413, 7.281, 3.918], [5.628, 2.432, 8.962], [1.959, 5.559, 3.102], [8.45, 5.977, 5.398], [10.216, 10.076, 4.191], [6.846, 8.733, 8.139], [0.504, 7.796, 10.239], [3.998, 3.404, 2.636]], "O": [[3.334, 8.671, 4.012], [4.121, 3.319, 9.168], [5.629, 6.255, 3.234], [4.95, 6.513, 0.217], [4.176, 9.084, 1.395], [4.744, 0.661, 5.09], [9.313, 9.934, 5.793], [8.515, 6.895, 3.794], [10.035, 8.291, 1.373], [2.263, 7.789, 10.228], [7.796, 1.841, 4.903], [4.716, 3.939, 1.232], [0.806, 4.885, 7.183], [3.432, 9.229, 6.509], [6.604, 3.745, 9.7], [8.776, 1.79, 8.559], [6.426, 2.655, 7.384], [7.529, 5.656, 0.942], [1.711, 5.675, 4.841], [3.2, 6.645, 2.547], [5.921, 8.874, 9.665], [0.212, 2.779, 3.533], [4.448, 6.143, 5.338], [5.8, 8.763, 4.279], [0.604, 0.498, 2.611], [8.749, 9.78, 3.131], [9.351, 4.536, 5.019], [0.409, 5.888, 2.268], [2.322, 3.874, 2.855], [0.306, 0.028, 10.263], [0.308, 8.204, 8.559], [4.781, 3.54, 4.262], [8.297, 0.211, 0.586], [10.246, 2.307, 6.501], [2.012, 4.794, 0.214], [7.259, 4.616, 3.493], [8.543, 9.553, 8.134], [0.622, 8.422, 3.983], [2.163, 1.929, 0.789], [10.06, 6.254, 9.883], [3.043, 6.715, 7.592], [8.495, 4.742, 8.083], [5.711, 1.163, 10.205], [6.202, 0.29, 2.423], [1.281, 0.118, 7.86], [1.187, 7.991, 6.384], [7.717, 2.676, 1.719], [9.642, 3.756, 0.177], [7.602, 7.277, 9.027], [6.875, 5.261, 5.958], [6.413, 10.245, 7.078], [1.385, 0.244, 5.12], [9.013, 7.072, 6.725], [5.434, 5.343, 8.19], [5.701, 7.953, 6.99], [3.272, 10.258, 9.379], [2.522, 2.524, 5.914], [7.052, 7.923, 1.812], [1.517, 2.47, 8.793], [3.356, 1.702, 3.162]], "Sc": [[4.361, 10.188, 3.193], [0.854, 3.801, 5.323], [10.118, 3.427, 8.278]], "Zr": [[2.407, 8.676, 8.169], [8.029, 1.089, 6.718], [8.555, 3.116, 3.686]]}}, "structure_relaxed_by_dft": {"cubic_cell_side_angstrom": 10.338, "positions_angstrom": {"Al": [[4.741, 9.97, 10.304], [8.996, 6.384, 8.442], [6.611, 7.315, 0.179], [9.761, 10.051, 1.561], [1.371, 1.295, 6.546], [5.037, 4.764, 10.001], [3.593, 7.402, 0.994], [6.968, 1.195, 1.167], [5.76, 5.018, 4.538], [2.056, 8.945, 5.134], [0.376, 5.061, 0.634], [2.583, 3.286, 10.004], [7.246, 6.229, 2.593], [1.695, 6.236, 6.531], [7.915, 3.99, 0.501], [7.076, 9.189, 3.049], [3.9, 2.137, 4.942], [1.566, 2.037, 2.53], [10.009, 7.418, 2.933], [9.137, 0.299, 9.381], [4.73, 6.489, 7.056], [9.832, 8.681, 6.991], [6.832, 4.41, 7.585], [1.728, 0.879, 9.605], [5.175, 9.48, 5.988], [4.41, 7.273, 3.919], [5.628, 2.425, 8.958], [1.963, 5.562, 3.104], [8.45, 5.971, 5.393], [10.215, 10.077, 4.191], [6.842, 8.728, 8.138], [0.503, 7.799, 10.236], [3.995, 3.401, 2.633]], "O": [[3.338, 8.667, 4.018], [4.121, 3.31, 9.164], [5.631, 6.261, 3.235], [4.949, 6.513, 0.212], [4.178, 9.077, 1.395], [4.742, 0.657, 5.089], [9.319, 9.934, 5.795], [8.518, 6.89, 3.79], [10.032, 8.288, 1.373], [2.263, 7.793, 10.226], [7.794, 1.835, 4.903], [4.694, 3.944, 1.22], [0.8, 4.892, 7.185], [3.429, 9.228, 6.506], [6.604, 3.74, 9.695], [8.788, 1.782, 8.557], [6.431, 2.653, 7.381], [7.521, 5.655, 0.94], [1.712, 5.681, 4.843], [3.199, 6.646, 2.546], [5.918, 8.872, 9.665], [0.218, 2.774, 3.538], [4.445, 6.135, 5.341], [5.802, 8.766, 4.282], [0.6, 0.498, 2.612], [8.746, 9.773, 3.133], [9.352, 4.529, 5.017], [0.413, 5.888, 2.268], [2.321, 3.877, 2.861], [0.312, 0.021, 10.265], [0.307, 8.209, 8.555], [4.778, 3.543, 4.256], [8.3, 0.214, 0.588], [10.247, 2.315, 6.496], [2.011, 4.805, 0.195], [7.262, 4.618, 3.488], [8.536, 9.548, 8.129], [0.623, 8.422, 3.98], [2.163, 1.932, 0.796], [10.056, 6.256, 9.881], [3.043, 6.722, 7.594], [8.494, 4.737, 8.077], [5.715, 1.159, 10.206], [6.199, 0.29, 2.425], [1.279, 0.131, 7.857], [1.185, 7.992, 6.385], [7.716, 2.677, 1.715], [9.639, 3.76, 0.183], [7.599, 7.272, 9.024], [6.878, 5.253, 5.954], [6.402, 10.244, 7.087], [1.387, 0.242, 5.113], [9.01, 7.065, 6.72], [5.43, 5.338, 8.186], [5.7, 7.948, 6.988], [3.272, 10.261, 9.38], [2.523, 2.519, 5.919], [7.048, 7.927, 1.811], [1.514, 2.476, 8.806], [3.352, 1.702, 3.172]], "Sc": [[4.353, 10.187, 3.194], [0.857, 3.804, 5.321], [10.121, 3.425, 8.277]], "Zr": [[2.401, 8.682, 8.172], [8.022, 1.09, 6.723], [8.554, 3.113, 3.688]]}}, "run_times": ["melt and quench on the learned potential PET-MAD-S 1.6 (with VASP's single points, to correct its pressure), 6 runs (99 to 101 atoms): 5,397 to 7,925 s each on 4 vCPUs (AMD EPYC).", "r²SCAN+rVV10 relaxation in VASP, 6 runs (99 to 101 atoms): 335 to 462 s each on 16 vCPUs (AMD EPYC, Intel Xeon).", "r²SCAN response to a field in VASP, 4 runs (99 to 101 atoms): 741 to 1,532 s each on 16 vCPUs (AMD EPYC).", "r²SCAN+rVV10 force constants in VASP, 4 runs (99 to 101 atoms): 422 to 882 s each on 16 vCPUs (AMD EPYC).", "r²SCAN+rVV10 elastic constants in VASP, 6 runs (99 to 101 atoms): 674 to 1,231 s each on 16 vCPUs (AMD EPYC, Intel Xeon).", "HSE06 levels in VASP, 4 runs (99 to 101 atoms): 142 to 160 s each on 16 vCPUs (AMD EPYC, Intel Xeon).", "r²SCAN optical spectrum in VASP, 4 runs (99 to 101 atoms): 379 to 798 s each on 16 vCPUs (AMD EPYC, Intel Xeon)."]}